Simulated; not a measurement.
{"formula": "Y8SiTe4Se3", "space_group": "R-3m", "property": "surface energy and work function", "of": {"face": "(1 0 -1 1)", "terminations": ["half a plane of Y, with TeSe2 (out of Te2Se2) at 1.64 Å, 2 Y at 3.30 Å and 2 Y at 3.46 Å beneath it as cut", "Te (out of Te2Se2), with half a plane of Y at 1.70 Å and 2 Y at 1.82 Å beneath it as cut"]}, "method": {"name": "r²SCAN+rVV10 on a slab", "program": "dft", "known_error": "In our r²SCAN tests, work functions were 0.2 eV too low on average and up to 0.7 (37 faces of 16 crystals), and five elements' mean surface energies within 21% of measurement; compounds' are untested."}, "notes": ["The surface stress is rough: in our test on one face of a metal, it went from 0.8 to 1.9 N/m with the mesh and the thickness.", "The cut isn't flat, but goes round some atoms.", "The cut breaks 11.3 Y–Te (3.10 to 3.19 Å) and 8.1 Y–Se (2.85 to 2.88 Å) bonds per nm², for the two new faces together.", "The slab's two sides differ, so its energy and stress are their means, and any pair of numbers is in the order of the terminations.", "The slab is bare and stoichiometric. A learned potential (PET-OMat) chose its cut and starting positions, from which r²SCAN+rVV10 relaxed it, with its middle held. A reconstruction may have been missed, and no other thickness was tried.", "The values leave out spin–orbit coupling."], "values": {"mean_surface_energy_J_per_m2": 1.14, "work_function_eV": [2.24, 3.58], "mean_tensile_surface_stress_averaged_over_directions_N_per_m": 0.4, "outer_atoms_move_out_from_slab_middle_A": [{"Y": -0.6}, {"Te": -0.04}]}, "structure": {"cell": {"a": 8.347, "c": 21.091}, "sites": [["Y", "6c", 0, 0, 0.2608], ["Y", "18h", 0.1615, 0.8385, 0.0719], ["Si", "3a", 0, 0, 0], ["Te", "3b", 0, 0, 0.5], ["Te", "9d", 0.5, 0, 0.5], ["Se", "9e", 0.5, 0, 0]], "relaxed_in": "r²SCAN+rVV10", "starting_structure": "a calculated one from the Alexandria database", "slab": {"atoms": 32, "thickness_A": 13.7, "surface_cell": {"a": 8.35, "b": 8.52, "gamma": 119.3}}}, "ground_state": {"method": "r²SCAN+rVV10", "program": "dft", "energy_above_hull_meV_per_atom": 12, "magnetic_order": "none"}, "notes_on_the_results": {"notes": ["Another cut of this face gives 1.26 J/m², as the mean of its two sides."]}, "run_times": {"this_property": ["The learned potential PET-OMat, first guess at the structure, which DFT may not use (16 atoms): 8 s on 4 vCPUs (AMD EPYC).", "The learned potential PET-OMat, screening and relaxations of candidate slabs, 3 runs (at most 112 atoms): from 38 s (1 face) to 3.9 min (13 faces) on 16 vCPUs (AMD EPYC), summing to 5.3 min.", "r²SCAN+rVV10 relaxation in a fixed cell, 5 runs (32 atoms, 25 k-points, cell with vacuum): from 49 s (4 steps) to 3.0 min (6 steps) on 16 vCPUs (Intel Xeon), summing to 7.9 min.", "r²SCAN+rVV10 single point, 8 runs: from 41 s (16 atoms, 490 k-points) to 1.9 min (16 atoms, 539 k-points) on 16 vCPUs (Intel Xeon), summing to 11 min.", "Together these used 6.4 vCPU-hours.", "These runs were for 5 cuts of its faces together."]}}